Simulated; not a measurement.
{"formula": "Eu4Re6O19", "space_group": "I23", "property": "Mössbauer parameters", "of": {"nucleus": "151Eu"}, "method": {"name": "r²SCAN", "program": "dft", "known_error": "In our tests its isomer shifts missed 26 measured ones by 1.3 mm/s on average, of a range of 14."}, "notes": ["The parameters are for atoms at rest. Velocities are for the γ ray of 21.54 keV. The coupling is eQVzz, for the ground level's tabulated quadrupole moment Q of +903 mb (Stone, IAEA, INDC(NDS)-0833, 2021).", "The isomer shift is against EuF₃, from the density at the nucleus by a straight line that is fitted to the measured shifts of 26 sites. It spreads the shifts of Eu(II) about half as widely again as they are measured. For Eu(III) it has held only in oxides and a fluoride. Beside Cl and Br, r²SCAN left that ion partly divalent, and its shift 4 mm/s too low. We haven't compared this nucleus's calculated couplings with measured ones.", "Spin–orbit coupling is left out, which can move the gradients at and beside Eu and Re. In our tests it moved some heavy elements' by next to nothing, and Bi's in Bi₂Se₃ by over half.", "The gradients are those of the magnetic state, whose order, uneven filling of the orbitals or slight distortion can give a site a gradient or an asymmetry that the structure's symmetry forbids.", "In a metal, Eu that is really trivalent or of intermediate valence can come out too nearly divalent, with a shift that is several mm/s too low.", "The remaining notes are on the crystal's structure and ground state.", "r²SCAN can make the volume of a compound of divalent Eu 5% too small. It also binds trivalent Eu too weakly, by about 0.6 eV for each Eu atom beyond its usual error, in our test against measurement.", "r²SCAN can choose the wrong magnetic order in a metal."], "caution": "The crystal's structure or ground state is in some doubt; see the notes after the results.", "structure": {"cell": {"a": 9.056}, "sites": [["Eu", "8c", 0.1504, 0.1504, 0.1504], ["Re", "12e", 0.1323, 0.5, 0], ["O", "2a", 0, 0, 0], ["O", "12d", 0.324, 0, 0], ["O", "24f", -0.0023, 0.2862, 0.3467]], "relaxed_in": "r²SCAN", "starting_structure": "a guess, made by putting other elements into another crystal's structure, and relaxing or resizing it with learned potentials"}, "values": {"sites": {"Eu": {"isomer_shift_mm_per_s": -6.7, "quadrupole_coupling_mm_per_s": null}}}, "ground_state": {"method": "r²SCAN", "program": "dft", "energy_above_hull_meV_per_atom": 0, "magnetic_order": "ferromagnetic", "kind_of_order_is_decided_in_this_method": false}, "notes_on_the_results": {"notes": ["At Eu the calculation gives a quadrupole coupling eQVzz of +3.36 mm/s, from Vzz = +2.68 along ⟨111⟩ (towards a neighbouring O) and η = 0, with Vzz in 10²¹ V/m².", "No quadrupole coupling is given as a value, since the f shell isn't half full, and this calculation can't be relied on for which of its orbitals are filled.", "No hyperfine field is given, since in our tests at Eu and Gd its contact part was 3 to 8 times the whole measured field.", "The remaining notes are on the crystal's structure and ground state.", "Its Eu has a moment of about 6 μB, which marks it as trivalent, or nearly so. The real trivalent ion has no moment in its ground state, since its orbital moment, which is left out here, cancels its spin. r²SCAN also puts its one empty majority-spin 4f level at or just above the Fermi level, which closes any real gap or makes it far too narrow.", "The magnetic order is undecided, since the lowest states are too close to rank with confidence.", "r²SCAN puts europium's filled 4f states too high, which often closes a gap, and then makes its magnetic order unreliable. In that functional the crystal's electrons nearly fill whole bands, so the real one may well be a semiconductor."]}, "run_times": {"this_property": ["r²SCAN single point with electric field gradients, 2 runs (29 atoms, spin-polarised): 2.4 min (256 k-points) and 2.5 min (6×6×6 k-mesh) on 16 vCPUs (Intel Xeon)."]}}